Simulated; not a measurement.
{"formula": "Ca3ZnGe5O14", "space_group": "P321", "property": "Seebeck coefficient against doping and temperature", "of": {"carriers": "electrons"}, "method": {"name": "Boltzmann equation at a constant relaxation time, on r²SCAN's bands with spin–orbit coupling", "program": "The DFT code and BoltzTraP2 26.3.1", "known_error": "In our only tests with gaps over 1 eV in r²SCAN, on three oxides and TiCoSb, whose gaps reach 2.2 eV, it fell short of all 14 measured coefficients, typically by a third."}, "notes": ["BoltzTraP2 interpolated the bands from 117 k-points that symmetry leaves distinct, and misses further points near the edges by about 1 meV.", "Each mass is that of one parabolic band with as many electrons and the same conductivity or Seebeck coefficient.", "The values without an axis are for grains of all orientations side by side.", "While one sign of carrier conducts, the coefficient depends on how the relaxation time changes with energy, and not on its length. The second set of values has scattering in proportion to the density of states, which in doped crystals missed measurements by more, nearly always falling short, and sometimes had the wrong sign.", "The highest power factor is sought among the dopings of 10¹⁷ to 10²¹ per cm³ that give the coefficient the carriers' own sign, and leave the Fermi level within 0.5 eV of the gap.", "Doping only moves the Fermi level in the static crystal's bands, which is crude at 10²¹ per cm³. Phonon drag and polarons are left out, and whether the crystal can be so doped or so heated isn't calculated.", "The remaining notes are on the crystal's structure and ground state.", "The gap in r²SCAN is typically 20 to 30% too narrow, by our tests."], "caution": "Some of these results are doubtful; see the notes after them.", "values": {"net_doping_per_cm3": [1e+18, 1e+19, 1e+20, 1e+21], "seebeck_coefficient_microvolt_per_K": {"300 K": [-374, -187, -55, null], "600 K": [-464, -270, -104, null], "900 K": [-518, -322, -144, null]}, "seebeck_coefficient_with_scattering_by_density_of_states_microvolt_per_K": {"300 K": [-325, -145, -33, null], "600 K": [-415, -223, -68, null], "900 K": [-467, -272, -100, null]}, "seebeck_coefficient_by_axis_microvolt_per_K": {"a": {"300 K": [-374, -187, -56, null], "600 K": [-465, -270, -104, null], "900 K": [-519, -322, -144, null]}, "c": {"300 K": [-375, -187, -54, null], "600 K": [-464, -269, -104, null], "900 K": [-517, -321, -143, null]}}, "conductivity_over_relaxation_time_1e18_per_ohm_m_s": {"300 K": [0.07, 0.69, 6.5, null], "600 K": [0.068, 0.67, 6.4, null], "900 K": [0.065, 0.65, 6.2, null]}, "conductivity_over_relaxation_time_by_axis_1e18_per_ohm_m_s": {"a": {"300 K": [0.07, 0.69, 6.5, null], "600 K": [0.068, 0.67, 6.4, null], "900 K": [0.065, 0.65, 6.2, null]}, "c": {"300 K": [0.07, 0.69, 6.5, null], "600 K": [0.068, 0.67, 6.3, null], "900 K": [0.065, 0.65, 6.2, null]}}, "fermi_level_above_the_conduction_band_bottom_eV": {"300 K": [-0.05, 0.03, 0.19, null], "600 K": [-0.15, -0.02, 0.18, null], "900 K": [-0.27, -0.09, 0.15, null]}, "conductivity_mass_in_electron_masses": {"300 K": [0.4, 0.41, 0.43, null], "600 K": [0.42, 0.42, 0.44, null], "900 K": [0.43, 0.43, 0.45, null]}, "seebeck_mass_in_electron_masses": {"300 K": [0.4, 0.4, 0.4, null], "600 K": [0.4, 0.4, 0.41, null], "900 K": [0.4, 0.4, 0.41, null]}, "highest_power_factor_over_relaxation_time_1e10_W_per_m_K2_s": {"300 K": 2.6, "600 K": 7.1, "900 K": 13}, "doping_at_that_power_factor_per_cm3": {"300 K": 2e+19, "600 K": 6e+19, "900 K": 1e+20}, "seebeck_coefficient_at_that_power_factor_microvolt_per_K": {"300 K": -130, "600 K": -134, "900 K": -134}, "gap_of_these_bands_eV": 3.26}, "structure": {"cell": {"a": 8.013, "c": 5.071}, "sites": [["Ca", "3e", 0.4138, 0, 0], ["Zn", "1a", 0, 0, 0], ["Ge", "2d", "1/3", "2/3", 0.5229], ["Ge", "3f", 0.7598, 0, 0.5], ["O", "2d", "1/3", "2/3", 0.1864], ["O", "6g", 0.0845, 0.2318, 0.258], ["O", "6g", 0.1434, 0.6797, 0.6848]], "relaxed_in": "r²SCAN", "starting_structure": "a calculated one from the Alexandria database"}, "ground_state": {"method": "r²SCAN", "program": "dft", "energy_above_hull_meV_per_atom": 25, "magnetic_order": "none"}, "notes_on_the_results": {"notes": ["The bands have a gap of 3.26 eV, against a gap of 3.26 eV without spin–orbit coupling.", "Within 0.3 eV of their bottom, the conduction bands have minima at Γ (one valley).", "A null Seebeck coefficient at one doping is where the Fermi level would lie over 0.5 eV beyond the gap, which wasn't calculated."]}, "run_times": {"this_property": ["r²SCAN+SOC single point with band energies, 3 runs (23 atoms, 36 k-points): from 40 s (bands at 12 k-points) to 2.5 min (bands at 110 k-points) on 16 vCPUs (Intel Xeon), summing to 4.0 min.", "BoltzTraP2, band interpolation and Boltzmann transport (23 atoms, 16 bands, 117 irreducible k-points): 8 s on 4 vCPUs (AMD EPYC).", "BoltzTraP2, band interpolation and search for valleys (23 atoms, 16 bands, 117 irreducible k-points): 3 s on 4 vCPUs (AMD EPYC).", "Together these used 64 vCPU-minutes."]}}